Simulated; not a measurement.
{"formula": "HgBeTe2", "space_group": "Pmc2_1", "property": "piezoelectric response", "method": {"name": "r²SCAN+rVV10, from the Berry phases and stresses of strained cells, the Born charges and the vibrations at Γ, at 0 K, with the response to a field in r²SCAN", "program": "dft", "known_error": "In our tests of r²SCAN on three crystals like wurtzite, d₃₃ was 2 to 20% from the measured one, and a soft crystal's coefficients, or those whose electrons' and atoms' parts largely cancel, can be much further off."}, "notes": ["The coefficients are the independent ones of one domain, in Voigt's notation, with x along a and y in the plane of a and b. e is for a held strain, and d for a free crystal. Both change sign in the inverted crystal.", "The values leave out spin–orbit coupling.", "The remaining notes are on the crystal's structure and ground state.", "Without spin–orbit coupling, a narrow gap in r²SCAN+rVV10 of a compound of Sb, Te, Hg or Tl can be too wide as well as too narrow.", "With spin–orbit coupling a gap in r²SCAN+rVV10 is usually too narrow, so it needn't be nearer the real one than the gap without."], "caution": "Some of these results are doubtful; see the notes after them.", "values": {"largest_longitudinal_e_C_per_m2": 0.1, "largest_longitudinal_d_pC_per_N": 2.0, "largest_shear_d_pC_per_N": 4.5, "size_of_hydrostatic_d_pC_per_N": 1.1, "largest_longitudinal_g_mV_m_per_N": 16.9, "largest_thickness_coupling_k2_percent": 0.1, "largest_shear_thickness_coupling_k2_percent": 0.4, "largest_clamped_film_e31f_C_per_m2": 0.11, "largest_harvesting_figure_GPa": 0.11, "e_C_per_m2": {"e15": -0.06, "e24": -0.09, "e31": -0.07, "e32": -0.08, "e33": -0.01}, "d_pC_per_N": {"d15": -3.3, "d24": -4.5, "d31": -0.6, "d32": -0.8, "d33": 0.3}, "elastic_constants_GPa": {"C11": 78.2, "C12": 36.8, "C13": 26.0, "C22": 87.3, "C23": 31.5, "C33": 106, "C44": 20.1, "C55": 19.4, "C66": 20.4}}, "structure": {"cell": {"a": 4.214, "b": 7.481, "c": 7.079}, "sites": [["Hg", "2a", 0, 0.1721, 0], ["Be", "2b", 0.5, 0.343, 0.4889], ["Te", "2a", 0, 0.19, 0.3944], ["Te", "2b", 0.5, 0.3668, 0.8352]], "relaxed_in": "r²SCAN+rVV10", "starting_structure": "a calculated one from the Alexandria database"}, "ground_state": {"method": "r²SCAN+rVV10", "program": "dft", "energy_above_hull_meV_per_atom": 36, "magnetic_order": "none"}, "notes_on_the_results": {"notes": ["The longitudinal e is largest in size along (x, y, z) = (0.00, 0.81, 0.58), at −0.10 C/m². Of that, +0.31 comes from the electrons with the atoms held, and −0.41 from the atoms' shifts.", "A plate's most nearly longitudinal thickness vibration has a coupling k² of up to 0.1%, with the plate's normal along (x, y, z) = (0.00, 0.82, 0.58). Along it, the static permittivity with the cell held is 13.1, and the stiffness against stretching is 83 GPa. A shear thickness vibration's k² is up to 0.4%, with the normal along b. Its motion is along (x, y, z) = (0.00, 0.00, 1.00), with an e of 0.09 C/m² in size and a stiffness at zero field of 20.1 GPa. The static permittivity along that normal is 12.7.", "In a film that its substrate holds in the plane, the transverse coefficient e₃₁,f, which is the charge on its faces for a stretch in the plane, is up to 0.11 C/m² in size, with the film's normal along (x, y, z) = (0.00, 0.90, 0.44). With that normal, e₃₁,f is +0.11 C/m² for a stretch along (x, y, z) = (0.00, −0.44, 0.90), against 0.00 for one across that. Of the +0.11, −0.70 comes from the electrons with the atoms held, and +0.81 from the atoms' shifts. The harvesting figure e₃₁,f²/ε is up to 0.11 GPa, with the normal along (x, y, z) = (0.00, 0.90, 0.44), where the film's relative permittivity is 13.0.", "In size, the largest longitudinal d is 2.0 pC/N, along (x, y, z) = (0.00, 0.83, 0.56). The largest voltage coefficient g of a plate with electrodes on its faces, which is d over the free crystal's permittivity, both along its normal, is 16.9 mV m/N, along (x, y, z) = (0.00, 0.84, 0.55). The largest shear coefficient of any cut is 4.5 pC/N in size, with the field along b, and the shear in a plane that contains the field. The hydrostatic coefficient, which is the polarisation that an equal pressure on all sides gives, is 1.1 pC/N in size. For a field along the polar axis, in whichever sense gives the larger result, the least of the three principal strain coefficients is −0.3 pC/N. That is no further from zero than its error of 0.8 pC/N, so its sign isn't settled.", "The electrons' and the atoms' parts largely cancel, so e and the figures that follow from it are rough."]}, "run_times": {"this_property": ["r²SCAN+rVV10 finite-difference Γ-point phonons with their ground state (8 atoms, 108 k-points): 87 s on 16 vCPUs (Intel Xeon).", "r²SCAN DFPT permittivity and Born charges with their ground state (8 atoms, 108 k-points, 500-point k-mesh for the density and further k-points of its own for the field's response): 64 s on 16 vCPUs (AMD EPYC).", "r²SCAN+rVV10 single point with Berry-phase polarisation, 7 runs (8 atoms, 200 k-points): 25 to 40 s each on 4 vCPUs (Intel Xeon), summing to 4.0 min.", "Together these used 56 vCPU-minutes."]}}